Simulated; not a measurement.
{"series": "Si(CH3)2(N(CH3)2)* → Si(CH3)(N(CH3)2)* + CH3*, on the clean faces of conductors", "what_changes": "the face", "about": "These values are gathered from the members' own records, and the series may have further members that aren't given here. A pair of members is compared in the methods that have both. The methods disagree on it if two put it in opposite orders, each by more than any stated margin, and it's otherwise too close to tell if one is within that margin. Signs are counted likewise. A percentage is null where the mean size is within the margin. Agreement between methods doesn't show that they're right.", "quantities": [{"quantity": "the reaction's energy, in eV", "methods_and_checks": ["Plane-wave PAW DFT. rev-vdW-DF2 made the structures and vibrations, from starts that learned potentials proposed, and r²SCAN+rVV10, optB88-vdW and RPBE are single points on those structures. optB88-vdW is close kin to rev-vdW-DF2, so their agreement shows little, and RPBE has no dispersion, so it binds large fragments too weakly. A star marks what is adsorbed. Each fragment is alone in its cell on a clean face, where a film that grows is crowded and rough. Energies are electronic, with no zero-point energy unless they say so. Against 9 binding energies of H, O and small molecules on Ru, Rh and Ir, derived from measurements, the mean absolute error was 0.33 eV (29% of the mean size) in rev-vdW-DF2, 0.49 (43%) in r²SCAN+rVV10, 0.33 (29%) in optB88-vdW and 0.29 (25%) in RPBE. In rev-vdW-DF2, all of them were too strong. RPBE's error is mostly that of NH₃ and two alkanes, which it binds too weakly or not at all. In rev-vdW-DF2, 7 differences between them of over 0.2 eV (0.61 on average) were 25% off, and 100% had the right sign. So rev-vdW-DF2 missed our pass mark (0.2 eV and 25%, with differences under 50% off and 85% right in sign). Trends between faces are barely tested. No measured case had a halogen, a precursor or a large ligand, or was on Mo or a compound."], "members": [{"member": "Mo(110)", "rev-vdW-DF2": -0.4, "r²SCAN+rVV10": -0.43, "optB88-vdW": -0.31, "RPBE": -0.38}, {"member": "W(110)", "rev-vdW-DF2": -0.57, "r²SCAN+rVV10": -0.68, "optB88-vdW": -0.45, "RPBE": -0.57}], "agreement": {"margin": 0.05, "all methods but RPBE": {"on_each_member's_sign": {"agree": 2, "disagree": 0}, "on_each_pair's_order": {"agree": 1, "disagree": 0}}, "all methods": {"on_each_member's_sign": {"agree": 2, "disagree": 0}, "on_each_pair's_order": {"agree": 1, "disagree": 0}}, "r²SCAN+rVV10 against rev-vdW-DF2": {"on_each_member's_sign": {"agree": 2, "disagree": 0}, "on_each_pair's_order": {"agree": 1, "disagree": 0}, "mean_difference": -0.07, "mean_absolute_difference_as_percent_of_the_mean_size": 14.4, "mean_absolute_difference_in_changes_between_members_as_percent_of_their_mean_size": 47.1}, "optB88-vdW against rev-vdW-DF2": {"on_each_member's_sign": {"agree": 2, "disagree": 0}, "on_each_pair's_order": {"agree": 1, "disagree": 0}, "mean_difference": 0.105, "mean_absolute_difference_as_percent_of_the_mean_size": 21.6, "mean_absolute_difference_in_changes_between_members_as_percent_of_their_mean_size": 17.6}, "RPBE against rev-vdW-DF2": {"on_each_member's_sign": {"agree": 2, "disagree": 0}, "on_each_pair's_order": {"agree": 1, "disagree": 0}, "mean_difference": 0.01, "mean_absolute_difference_as_percent_of_the_mean_size": 2.1, "mean_absolute_difference_in_changes_between_members_as_percent_of_their_mean_size": 11.8}}}, {"quantity": "the barrier, as the rise from the reactants to the highest of them, the top and the products, in eV", "methods_and_checks": ["Plane-wave PAW DFT. rev-vdW-DF2 made the structures and vibrations, from starts that learned potentials proposed, and r²SCAN+rVV10, optB88-vdW and RPBE are single points on those structures. optB88-vdW is close kin to rev-vdW-DF2, so their agreement shows little, and RPBE has no dispersion, so it binds large fragments too weakly. A star marks what is adsorbed. Each fragment is alone in its cell on a clean face, where a film that grows is crowded and rough. Energies are electronic, with no zero-point energy unless they say so. Against 15 barriers of small molecules on Ru, Rh, Ir and NiAl, derived from measurements (three are those of functionals that match molecular beams, one of them RPBE), the mean absolute error was 0.41 eV (46% of the mean size) in rev-vdW-DF2, 0.50 (55%) in r²SCAN+rVV10, 0.35 (39%) in optB88-vdW and 0.16 (18%) in RPBE. On average rev-vdW-DF2 put the 7 from the gas 0.56 eV (77%) too low, the 5 splittings on the surface 0.29 eV (31%) too low and the 3 recombinations 0.28 eV (22%) too high. In rev-vdW-DF2, 29 differences between them of over 0.2 eV (0.87 on average) were 58% off, and 86% had the right sign. So rev-vdW-DF2 missed our pass mark (0.2 eV and 25%, with differences under 50% off and 85% right in sign). RPBE met it. Trends between faces are barely tested. No measured case had a halogen, a precursor or a large ligand, or was on Mo or a silicide."], "members": [{"member": "Mo(110)", "rev-vdW-DF2": 0.57, "r²SCAN+rVV10": 0.6, "optB88-vdW": 0.61, "RPBE": 0.63}, {"member": "W(110)", "rev-vdW-DF2": 0.56, "r²SCAN+rVV10": 0.58, "optB88-vdW": 0.6, "RPBE": 0.61}], "agreement": {"margin": 0.05, "all methods but RPBE": {"on_each_member's_sign": {"agree": 2, "disagree": 0}, "on_each_pair's_order": {"agree": 0, "disagree": 0, "too_close_to_tell": 1}}, "all methods": {"on_each_member's_sign": {"agree": 2, "disagree": 0}, "on_each_pair's_order": {"agree": 0, "disagree": 0, "too_close_to_tell": 1}}, "r²SCAN+rVV10 against rev-vdW-DF2": {"on_each_member's_sign": {"agree": 2, "disagree": 0}, "on_each_pair's_order": {"agree": 0, "disagree": 0, "too_close_to_tell": 1}, "mean_difference": 0.025, "mean_absolute_difference_as_percent_of_the_mean_size": 4.4, "mean_absolute_difference_in_changes_between_members_as_percent_of_their_mean_size": null}, "optB88-vdW against rev-vdW-DF2": {"on_each_member's_sign": {"agree": 2, "disagree": 0}, "on_each_pair's_order": {"agree": 0, "disagree": 0, "too_close_to_tell": 1}, "mean_difference": 0.04, "mean_absolute_difference_as_percent_of_the_mean_size": 7.1, "mean_absolute_difference_in_changes_between_members_as_percent_of_their_mean_size": null}, "RPBE against rev-vdW-DF2": {"on_each_member's_sign": {"agree": 2, "disagree": 0}, "on_each_pair's_order": {"agree": 0, "disagree": 0, "too_close_to_tell": 1}, "mean_difference": 0.055, "mean_absolute_difference_as_percent_of_the_mean_size": 9.7, "mean_absolute_difference_in_changes_between_members_as_percent_of_their_mean_size": null}}}]}